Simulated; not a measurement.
{"material": "amorphous SiO₂/largely crystalline HfO₂ with an oxide layer of 75% C and 25% Lu", "family": "dipole layers between amorphous silica and largely crystalline hafnia", "design": {"dopant": "Lu", "codopant": "C", "share": 75}, "added_cations_1e14_per_cm2": {"C": 5.44, "Lu": 1.81}, "method": "Learned potentials made this structure. NEP89 quenched the two films, and PET-MAD relaxed them, and then, with every mass set to 25 u, melted the middle of the stack at 5000 K, held it at 3200 K for 4.5 ps, cooled it to 1400 K in 9 ps and then to 100 K, and relaxed it. r²SCAN at 500 eV (PAW, Γ point, dipole correction) then relaxed it for up to 12 steps, towards 0.12 eV/Å. Atoms tagged 0 stayed where the potentials put them, and those tagged 2 moved as one body. The undoped stacks' and crystalline oxides' values were calculated beforehand in the DFT code, with the same PAW files. A threshold shift is the vacuum step of a blank, which is the same stack with a layer of HfO₂, less this stack's. In trials with C alone, no chain of bonds joined the silica to the hafnia in 12 of 16 cells. The shift of such a cell is that of two separate faces with the oxide between them, and not of a bonded gate stack. About half of the carbon was free CO₂.", "check_against_measurements": "This method missed its check: for six elements, differences between mean shifts were 0.32 V off, where 0.25 was allowed and predicting no change gives 0.44. That supports a large change's direction, and not its size. The other quantities are unchecked. No measured shift was compared for C. No measured shift was compared for Lu.", "limits": "There is no silicon channel, gate metal or fixed charge, and the layer was put at the interface by hand. The potentials have no explicit long-range electrostatics. PET-MAD's energies favour large dipoles more than r²SCAN's do, so it probably exaggerates differences between layers. The slab's free faces can set its gap. The melt's height is fixed by an assumed volume for each oxide, which the added thickness mostly repeats.", "note": "This is one small glass. Its step scatters from glass to glass by 0.6 to 1.2 V, depending on the layer, so only the mean of many is a prediction. A state's shares are as the DFT code divides it among the atoms, and another division would give other shares.", "zero_of_the_shifts": "The blank only adds HfO₂ to HfO₂, which should shift nothing, yet its vacuum step lies 0.26 ± 0.05 V from that of the stack with no layer, for an unknown cause. So the zero of these shifts is unsure by about that much, and those from the blank were mostly more negative than the measured ones.", "threshold_shift_of_all_cells_V": {"mean": -0.466, "standard_error": 0.112, "cells": 119, "mean_from_the_stack_with_no_layer": -0.196}, "r2SCAN": {"vacuum_step_hafnia_less_silica_eV": -2.083, "slab_gap_eV": 3.946, "highest_filled_state_shares": {"Si": 0.03, "O": 0.92, "Hf": 0.01, "C": 0.0, "Lu": 0.05}, "lowest_empty_state_shares": {"Si": 0.0, "O": 0.4, "Hf": 0.6, "C": 0.0, "Lu": 0.0}, "threshold_shift_V": 0.3, "largest_force_left_eV_per_angstrom": 0.098, "dopants": {"C": {"effective_coordination_number": 2.3, "oxygen_bond_angstrom": 1.202, "share_of_its_oxygens_on_Si": 0.14, "share_of_its_oxygens_on_Hf": 0.21}, "Lu": {"effective_coordination_number": 3.9, "oxygen_bond_angstrom": 2.105, "share_of_its_oxygens_on_Si": 0.56, "share_of_its_oxygens_on_Hf": 0.22}}, "Si_O_Si_bridges": 44, "oxygens_on_one_Si": 8, "O_O_bonds": 0}, "structure_from_the_learned_potentials": {"cell_angstrom": [10.5, 10.5, 30.0], "elements": "Si Si Si O O Si O Si O O O O O Si O Si O Si O O O Si O O Si O O O O O Si Si Si O Si Si O Si O O O O Si O Si O O O O O Si Si O O O Si Si O O O Si O O Si O O O O O O O O O O Hf O Hf Hf Hf O O Hf O O O O O O Hf Hf O Hf Hf O O Hf Hf O O Hf Hf Hf O O O Hf O Hf O Hf Hf O O O O O Hf O O Hf O O O O O O O O O O Hf O O O O O Hf O O Hf O O O Hf O O O O O O C O O Lu C O O O C O O C C O C O Lu", "tags": "01111111100001010101110111110010001100111110011111000000000100001001011121112222112112211221212212122121211122121112112211112121121122212122222111111111111111111111111", "positions_angstrom": [[6.223, 4.49, 6.52], [5.856, 4.285, 9.587], [8.302, 2.774, 10.597], [2.843, 2.064, 11.653], [9.292, 7.832, 19.541], [1.444, 5.794, 10.626], [0.93, 5.062, 9.265], [10.395, 7.615, 12.439], [0.198, 6.223, 11.612], [4.187, 0.811, 5.87], [7.568, 8.087, 5.971], [6.368, 3.982, 8.048], [7.666, 4.291, 5.772], [4.279, 7.503, 14.998], [9.73, 7.758, 7.452], [3.45, 0.583, 11.403], [4.166, 2.169, 8.064], [8.081, 2.029, 13.678], [9.373, 4.705, 7.707], [4.233, 1.284, 17.286], [4.153, 10.217, 12.576], [4.81, 8.726, 12.391], [4.89, 8.663, 6.325], [7.807, 1.71, 17.233], [7.523, 8.57, 11.784], [5.427, 5.841, 9.668], [4.863, 8.203, 10.804], [8.453, 2.287, 12.143], [3.679, 10.112, 8.163], [10.27, 10.38, 7.18], [7.428, 0.054, 9.384], [9.988, 9.17, 8.194], [6.169, 7.696, 6.78], [6.127, 0.39, 8.345], [5.943, 7.336, 9.88], [3.564, 3.577, 11.551], [9.416, 6.224, 5.423], [9.2, 7.764, 5.918], [9.697, 3.375, 10.063], [2.44, 4.737, 11.335], [3.966, 7.806, 13.414], [0.513, 8.794, 11.496], [1.588, 8.759, 10.29], [8.571, 9.499, 8.871], [10.389, 3.931, 8.719], [7.289, 7.32, 10.771], [8.036, 1.524, 9.625], [7.128, 3.876, 10.511], [2.183, 7.23, 10.262], [8.863, 8.165, 12.555], [9.216, 4.729, 6.076], [3.746, 9.859, 6.543], [6.428, 7.874, 8.404], [5.076, 3.48, 5.915], [2.205, 9.547, 6.002], [0.645, 10.102, 5.847], [0.906, 2.618, 6.177], [0.977, 9.071, 8.814], [0.717, 1.18, 5.375], [4.562, 3.573, 10.252], [3.995, 2.358, 6.444], [5.842, 6.102, 6.482], [2.51, 2.918, 6.051], [4.596, 0.791, 8.826], [4.682, 0.868, 10.394], [0.59, 2.769, 7.797], [10.373, 3.712, 5.5], [2.478, 10.057, 10.638], [10.183, 8.895, 5.152], [6.35, 8.675, 12.9], [7.238, 9.934, 10.896], [4.323, 3.789, 12.93], [9.786, 4.602, 23.026], [2.811, 10.273, 19.079], [8.043, 6.274, 19.403], [0.558, 7.342, 17.435], [1.037, 0.466, 23.319], [6.286, 8.375, 24.416], [2.782, 3.128, 24.418], [6.286, 9.849, 23.027], [6.341, 5.038, 19.328], [9.808, 4.051, 20.886], [6.285, 1.876, 22.834], [5.96, 2.314, 19.697], [9.875, 4.919, 16.018], [4.534, 1.832, 24.791], [1.036, 1.837, 24.791], [4.523, 4.844, 21.209], [6.503, 3.755, 20.86], [9.786, 3.13, 24.419], [2.787, 9.852, 23.033], [9.86, 9.483, 20.534], [6.283, 3.127, 24.418], [8.566, 8.304, 15.774], [1.036, 7.085, 24.792], [9.789, 8.379, 24.42], [4.592, 6.383, 19.656], [2.786, 1.879, 22.833], [9.09, 4.83, 13.839], [4.535, 0.465, 23.318], [4.533, 5.713, 23.312], [4.281, 8.668, 17.519], [6.289, 7.125, 22.829], [4.431, 7.941, 21.036], [8.031, 1.832, 24.79], [1.346, 1.222, 19.266], [5.052, 6.975, 17.862], [2.618, 4.011, 20.823], [8.037, 7.082, 24.785], [1.035, 5.718, 23.316], [6.152, 9.162, 20.842], [1.032, 4.279, 24.845], [8.267, 2.895, 20.768], [0.804, 2.895, 20.272], [1.002, 8.124, 20.659], [4.534, 4.273, 24.84], [0.989, 6.686, 19.183], [2.941, 7.77, 19.041], [9.792, 1.881, 22.835], [2.786, 8.377, 24.418], [4.546, 0.054, 21.19], [9.547, 1.992, 14.63], [9.847, 5.211, 19.215], [8.096, 5.42, 21.232], [8.034, 4.274, 24.841], [3.17, 2.312, 19.912], [9.788, 9.851, 23.032], [7.984, 10.034, 21.147], [1.035, 5.305, 21.265], [6.285, 4.599, 23.026], [2.759, 9.076, 20.741], [10.218, 0.14, 18.995], [4.537, 7.08, 24.785], [2.784, 7.128, 22.832], [9.796, 7.131, 22.832], [10.247, 10.397, 15.233], [8.034, 5.714, 23.314], [1.162, 0.142, 21.154], [2.782, 4.601, 23.03], [8.035, 0.463, 23.318], [4.538, 9.522, 24.843], [8.034, 9.523, 24.844], [1.038, 9.527, 24.848], [4.604, 1.043, 19.328], [6.582, 3.638, 16.849], [1.897, 1.493, 14.314], [0.45, 7.514, 13.935], [8.334, 0.341, 14.043], [6.849, 2.761, 14.296], [7.724, 6.637, 17.133], [1.647, 2.621, 14.234], [2.734, 5.292, 19.316], [6.604, 7.488, 19.975], [5.06, 3.966, 14.787], [9.451, 0.658, 14.692], [5.523, 9.716, 18.897], [3.555, 2.996, 16.062], [2.925, 8.014, 15.911], [9.511, 4.867, 14.918], [5.268, 8.573, 15.773], [2.082, 1.931, 17.367], [7.194, 2.664, 17.034], [3.273, 2.092, 16.891], [1.399, 3.747, 14.143], [8.134, 7.486, 16.452], [4.722, 5.971, 15.119], [0.848, 8.414, 15.697]]}, "structure_after_r2SCAN": {"cell_angstrom": [10.5, 10.5, 30.0], "elements": "Si Si Si O O Si O Si O O O O O Si O Si O Si O O O Si O O Si O O O O O Si Si Si O Si Si O Si O O O O Si O Si O O O O O Si Si O O O Si Si O O O Si O O Si O O O O O O O O O O Hf O Hf Hf Hf O O Hf O O O O O O Hf Hf O Hf Hf O O Hf Hf O O Hf Hf Hf O O O Hf O Hf O Hf Hf O O O O O Hf O O Hf O O O O O O O O O O Hf O O O O O Hf O O Hf O O O Hf O O O O O O C O O Lu C O O O C O O C C O C O Lu", "tags": "01111111100001010101110111110010001100111110011111000000000100001001011121112222112112211221212212122121211122121112112211112121121122212122222111111111111111111111111", "positions_angstrom": [[6.223, 4.49, 6.52], [5.846, 4.281, 9.576], [8.294, 2.771, 10.57], [2.829, 2.049, 11.613], [9.319, 7.724, 19.422], [1.447, 5.794, 10.581], [0.952, 5.053, 9.227], [10.39, 7.599, 12.38], [0.178, 6.226, 11.53], [4.187, 0.811, 5.87], [7.568, 8.087, 5.971], [6.368, 3.982, 8.048], [7.666, 4.291, 5.772], [4.218, 7.476, 14.881], [9.73, 7.758, 7.452], [3.466, 0.576, 11.387], [4.166, 2.169, 8.064], [8.033, 2.006, 13.625], [9.373, 4.705, 7.707], [4.235, 1.23, 17.118], [4.191, 10.226, 12.56], [4.812, 8.722, 12.339], [4.89, 8.663, 6.325], [7.639, 1.643, 17.09], [7.52, 8.569, 11.755], [5.425, 5.835, 9.683], [4.868, 8.222, 10.756], [8.444, 2.249, 12.108], [3.679, 10.112, 8.163], [10.27, 10.38, 7.18], [7.428, 0.057, 9.371], [9.988, 9.17, 8.194], [6.169, 7.696, 6.78], [6.127, 0.39, 8.345], [5.948, 7.328, 9.863], [3.537, 3.566, 11.486], [9.416, 6.224, 5.423], [9.2, 7.764, 5.918], [9.691, 3.391, 10.066], [2.422, 4.732, 11.311], [3.913, 7.792, 13.308], [0.561, 8.79, 11.502], [1.611, 8.751, 10.274], [8.571, 9.499, 8.871], [10.389, 3.931, 8.719], [7.294, 7.314, 10.753], [8.041, 1.527, 9.596], [7.104, 3.856, 10.516], [2.199, 7.22, 10.229], [8.875, 8.181, 12.507], [9.216, 4.729, 6.076], [3.746, 9.859, 6.543], [6.428, 7.874, 8.404], [5.076, 3.48, 5.915], [2.205, 9.547, 6.002], [0.645, 10.102, 5.847], [0.906, 2.618, 6.177], [0.977, 9.071, 8.814], [0.717, 1.18, 5.375], [4.53, 3.57, 10.194], [3.995, 2.358, 6.444], [5.842, 6.102, 6.482], [2.51, 2.918, 6.051], [4.596, 0.791, 8.826], [4.701, 0.876, 10.392], [0.59, 2.769, 7.797], [10.373, 3.712, 5.5], [2.51, 10.039, 10.627], [10.183, 8.895, 5.152], [6.341, 8.63, 12.871], [7.234, 9.942, 10.889], [4.336, 3.763, 12.839], [9.835, 4.422, 22.858], [2.862, 10.14, 18.891], [8.091, 6.174, 19.231], [0.554, 7.256, 17.344], [1.086, 0.287, 23.151], [6.335, 8.195, 24.248], [2.831, 2.949, 24.25], [6.335, 9.669, 22.859], [6.39, 4.936, 19.166], [9.844, 3.935, 20.703], [6.334, 1.697, 22.665], [5.974, 2.23, 19.535], [10.079, 4.913, 15.731], [4.583, 1.652, 24.623], [1.085, 1.657, 24.623], [4.565, 4.742, 21.044], [6.55, 3.66, 20.69], [9.835, 2.951, 24.25], [2.836, 9.672, 22.864], [9.903, 9.362, 20.384], [6.332, 2.947, 24.25], [8.467, 8.03, 15.497], [1.085, 6.905, 24.624], [9.838, 8.2, 24.252], [4.653, 6.298, 19.496], [2.835, 1.699, 22.665], [9.17, 4.733, 13.601], [4.584, 0.285, 23.15], [4.582, 5.534, 23.144], [4.288, 8.611, 17.396], [6.338, 6.945, 22.661], [4.494, 7.852, 20.895], [8.081, 1.652, 24.621], [1.374, 1.092, 19.11], [5.1, 6.925, 17.717], [2.662, 3.895, 20.628], [8.086, 6.902, 24.617], [1.084, 5.538, 23.147], [6.203, 9.072, 20.654], [1.081, 4.099, 24.677], [8.302, 2.779, 20.612], [0.836, 2.776, 20.092], [1.041, 8.007, 20.531], [4.583, 4.093, 24.671], [1.034, 6.567, 19.056], [2.978, 7.644, 18.931], [9.841, 1.701, 22.667], [2.836, 8.198, 24.25], [4.581, -0.047, 21.016], [9.478, 1.888, 14.607], [9.887, 5.104, 19.047], [8.142, 5.305, 21.058], [8.083, 4.095, 24.673], [3.187, 2.188, 19.735], [9.837, 9.672, 22.863], [8.034, 9.93, 20.997], [1.08, 5.174, 21.093], [6.334, 4.419, 22.858], [2.805, 8.961, 20.588], [10.266, -0.009, 18.83], [4.586, 6.9, 24.617], [2.834, 6.949, 22.663], [9.845, 6.951, 22.664], [10.05, 10.264, 15.21], [8.084, 5.534, 23.146], [1.222, 0.018, 20.986], [2.832, 4.421, 22.862], [8.084, 0.284, 23.15], [4.587, 9.342, 24.675], [8.083, 9.344, 24.676], [1.087, 9.347, 24.68], [4.635, 0.949, 19.155], [6.299, 3.519, 16.807], [1.845, 1.063, 14.15], [0.431, 7.431, 13.877], [8.179, 0.307, 14.002], [6.847, 2.79, 14.263], [7.757, 6.374, 16.959], [1.591, 2.188, 13.986], [2.782, 5.165, 19.138], [6.649, 7.385, 19.817], [5.006, 3.93, 14.711], [9.302, 0.566, 14.662], [5.58, 9.639, 18.734], [3.433, 2.856, 15.843], [2.887, 7.967, 15.822], [9.652, 4.821, 14.654], [5.218, 8.547, 15.635], [2.053, 1.757, 17.206], [6.97, 2.57, 16.939], [3.228, 1.968, 16.708], [1.341, 3.305, 13.818], [8.104, 7.221, 16.228], [4.655, 5.947, 15.019], [0.802, 8.367, 15.624]]}, "run_times": ["melt and quench of 2 cells with the learned potential PET-MAD, 64 runs (167 atoms): 2,391 to 5,762 s each on 4 vCPUs (AMD EPYC, Intel Xeon).", "r²SCAN relaxation, 122 runs (167 atoms): 195 to 1,183 s each on 16 vCPUs (AMD EPYC, Intel Xeon).", "HSE06 single point, 4 runs (167 atoms): 502 to 599 s each on 16 vCPUs (AMD EPYC).", "r²SCAN relaxation (167 atoms): 534 s on 16 vCPUs (AMD EPYC)."]}